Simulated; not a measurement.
{"material": "amorphous Ge₅Se₆₃Te₃₂", "nominal_atomic_percent": {"Ge": 5.0, "Se": 63.0, "Te": 32.0}, "how_its_cells_were_made": "A learned potential (a NEP) cooled 6 melts of about 100 atoms (starting temperature 1200 K) at 0.7 K/ps, under 0.3 GPa, and another, PET-MAD, annealed them. VASP, in r²SCAN+rVV10 without spin, then relaxed each glass's atoms and volume at 0 K. The melts were cooled under a load, which was chosen to bring six trial glasses near their measured densities. So fast a quench leaves more disorder than a real glass has, and the composition may really crystallise or unmix.", "cell": "Number 1 of 6. One cell's values scatter about the glass's.", "atoms_in_the_cell": {"Ge": 5, "Se": 63, "Te": 32}, "structure": {"method": "A learned potential's quench, last relaxed in r²SCAN+rVV10 by our DFT code.", "cubic_cell_side_angstrom": 14.776, "positions_angstrom": {"Ge": [[12.47, 4.86, 2.12], [5.98, 2.98, 2.06], [4.27, 7.59, 7.68], [3.55, 10.98, 8.83], [4.26, 8.42, 11.29]], "Se": [[6.1, 2.22, 4.32], [14.42, 10.71, 12.77], [7.67, 4.62, 1.66], [8.21, 13.12, 6.85], [0.79, 0.5, 9.78], [2.85, 3.93, 3.66], [13.27, 13.61, 7.94], [4.5, 9.86, 6.94], [2.03, 6.89, 7.86], [10.53, 9.73, 4.22], [2.4, 9.7, 10.5], [10.6, 5.14, 5.35], [3.04, 0.3, 2.41], [11.17, 6.37, 3.45], [14.47, 8.73, 4.06], [1.77, 12.39, 8.08], [1.66, 4.07, 10.64], [4.96, 2.25, 9.04], [10.52, 4.9, 9.41], [7.95, 0.41, 7.89], [2.11, 10.49, 0.81], [12.57, 11.83, 6.61], [9.46, 11.91, 8.53], [1.59, 7.6, 13.32], [12.33, 10.03, 9.47], [5.04, 6.03, 6.14], [6.71, 1.11, 0.78], [11.1, 4.42, 0.22], [6.42, 13.0, 3.04], [4.06, 13.5, 11.14], [14.57, 12.99, 1.12], [3.7, 3.57, 1.52], [10.78, 11.99, 3.41], [14.72, 2.67, 9.96], [11.7, 0.39, 9.12], [7.61, 12.63, 12.1], [3.14, 14.2, 7.45], [13.01, 7.16, 7.12], [11.76, 8.0, 0.4], [14.64, 5.8, 1.67], [13.03, 9.72, 1.25], [7.94, 7.15, 14.32], [8.03, 10.23, 9.24], [5.36, 12.2, 9.71], [8.11, 11.59, 2.25], [7.2, 4.69, 11.01], [12.71, 2.75, 3.15], [6.83, 3.65, 8.9], [4.61, 13.18, 14.68], [13.79, 3.45, 5.17], [5.7, 7.53, 9.64], [0.92, 14.34, 11.94], [13.05, 12.43, 4.34], [10.93, 10.43, 12.52], [13.42, 14.63, 12.71], [10.29, 0.28, 13.24], [5.42, 9.88, 12.79], [12.58, 3.3, 13.54], [9.37, 0.07, 4.17], [3.41, 6.49, 12.35], [7.57, 8.45, 12.38], [1.67, 3.52, 6.66], [13.56, 1.29, 6.22]], "Te": [[13.9, 0.6, 0.32], [2.66, 1.61, 4.86], [8.53, 2.89, 12.26], [3.24, 11.78, 13.03], [8.65, 2.54, 4.51], [10.65, 6.36, 11.64], [4.74, 13.21, 5.68], [0.43, 6.26, 4.15], [12.68, 11.77, 14.35], [14.44, 8.67, 8.56], [2.75, 8.06, 1.2], [4.59, 11.38, 1.82], [2.7, 12.9, 3.68], [0.16, 0.04, 4.5], [9.58, 13.75, 11.04], [12.81, 4.97, 8.48], [7.85, 5.58, 5.77], [9.05, 13.49, 0.24], [6.87, 6.36, 3.28], [13.81, 11.8, 10.53], [13.21, 7.01, 11.7], [8.13, 9.78, 5.2], [9.32, 8.46, 1.29], [3.93, 8.88, 3.71], [8.54, 8.34, 7.47], [1.71, 9.7, 5.26], [10.19, 1.58, 7.45], [6.24, 1.63, 13.12], [8.79, 10.79, 13.64], [10.75, 0.1, 2.04], [3.29, 4.33, 8.52], [14.47, 5.08, 13.37]]}}, "density": {"method": "The volume that VASP's r²SCAN+rVV10 gave after the learned potential's quench.", "known_error": "It was about 4% under the measured density in 32 chalcogenide glasses and films.", "g_per_cm3": 4.85}, "thermal_conductivity": {"method": "Calculated by the harmonic theory of Allen and Feldman, in r²SCAN+rVV10 without spin, by our plane-wave PAW DFT code. That relaxed the cell's atoms again at its volume, to 0.003 eV/Å, and found its force constants by perturbation theory, at 300 eV and Γ. They were interpolated to 4×4×4 wavevectors, with the long-ranged forces of the Born charges. A mode's diffusivity sums its couplings to the others by the heat flux, and we gave that sum's delta function a Gaussian's standard deviation of 0.31 meV, which is four spacings of the lower half of the modes. The modes have Bose–Einstein statistics, and the structure is frozen at every temperature. Anharmonicity, the long free paths of sound waves, any electrons' heat and a film's interfaces are left out.", "known_error": "It usually reads low, and it failed its check on changes. For about 35 chalcogenide glasses and films at room temperature, it gave a median of about 0.75 of the measured value, and 0.6 to 1.15 for eight in ten. Most bulk selenides read about 0.7, as did Ge₂Sb₂Te₅, the best-measured film, while one laboratory's films and two Te-rich glasses mostly read high. It followed the changes among bulk Ge–Ga–Se glasses, but among like tellurides it did worse than assuming none. Other temperatures are unchecked, and many such glasses soften or crystallise below 600 K.", "cautions": ["Some of these results are doubtful; see the notes after them."], "at_300_k_w_per_m_k": 0.145, "along_x_y_and_z_at_300_k_w_per_m_k": [0.124, 0.143, 0.167], "by_temperature_w_per_m_k": {"100 K": 0.136, "150 K": 0.141, "200 K": 0.143, "250 K": 0.144, "300 K": 0.145, "400 K": 0.145, "500 K": 0.146, "600 K": 0.146}, "notes_on_the_results": {"cautions": ["In this cell, some interpolated modes away from Γ are imaginary, and are left out."]}}, "dielectric_response": {"method": "Perturbation theory in r²SCAN+rVV10 by our DFT code, on one shifted k-point, with the ions' part from the harmonic modes at Γ. One soft mode can dominate that part in a cell.", "known_error": "These weren't checked against measurements, and defect levels in a quenched cell's gap can inflate them. In 99 chalcogenide cells the electronic constant was a median 6% above that of a method in VASP, and the static one 9%. In this cell, the program warned that the k-points may be too few for this response.", "electronic_dielectric_constant": 13.7, "static_dielectric_constant": 36.7, "mean_born_charges_e": {"Ge": 2.75, "Se": -0.91, "Te": 1.37}}, "run_times": ["r²SCAN+rVV10 relaxation, perturbation theory with a field and Allen–Feldman sums in our DFT code (100 atoms): 3,747 s on 16 vCPUs (AMD EPYC)."]}